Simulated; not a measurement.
{"film": "amorphous In–Zn oxide (In:Zn = 1:5)", "defect": "one added H", "series": "Added H atoms in amorphous In–Zn oxide (In:Zn = 1:5), from site to site", "method": "Plane-wave PAW DFT in our DFT code, at the one k-point (¼, ¼, ¼) and at the film's own fixed lattice. r²SCAN found the structures, with the middle of a smooth cutoff at 330 eV in the searches and then at 540 eV. HSE06, DD-PBE0 and HISS are single points at those structures, at 510 eV. DD-PBE0 has 1/ε∞ = 0.253 of exact exchange, by the film's calculated ε∞, and HISS is a double range-separated hybrid. An even number of electrons was relaxed without spin, and then tested for a lower magnetic state in r²SCAN, but in the hybrids only at saddles with a narrow gap. \"HSE06, relaxed\" is no single point, but has each structure converged again in HSE06. At each charge DFT relaxed starting structures about the site, and for a full shell that stayed there a learned potential proposed more. The lowest form at the site was taken, which needn't be the lowest in the cell. Where hops were searched, it then settled, step by step, into any lower minimum that it reaches with its electrons kept, either over less than 0.2 eV or, if that minimum is no hop away, by a way no higher than its lowest hop. Values are for the settled form unless they say otherwise. H was searched throughout one sphere, of radius 3.5 Å about an O, so its forms lie at different places. At +1 it's a hydroxyl. At −1 it was searched as H⁻ on metal, and separately as a hydroxyl beside two electrons that metals trap within 4.2 Å of the H, and a level takes the lower of those in each method unless it says otherwise. That second search mostly began by drawing two metals together as the O between them made way. It had no learned potential, hops or settling, so how fast its form arises is unknown, and charge 0 wasn't started from it. A formation energy has the Fermi level at the conduction edge, counts O from ½O₂ and H from ½H₂ at rest, and has Kumagai and Oba's correction for a charge's images. A level (q/q′) is the Fermi level at which those charges tie. Levels are counted from the same method's conduction edge in the perfect cell, with its atoms at rest, so a negative one is in the gap and a positive one in the band. That edge is at Γ, from a 2×2×2 mesh. Electrons that spread over more than a quarter of the atoms are the band's, and give no value. Atoms' shares and charges, lengths and harmonic wavenumbers are r²SCAN's. A free energy adds the ideal gas and three modes for each atom that comes or goes, and no other change in the film's vibrations or edges. To see whether the glass itself had relaxed, each full shell's form was undone, with any missing O put back in the best of up to 25 holes. A form one hop away wasn't, and may include such a gain. It's the end of one of the lowest few hops, and others may end lower. In, Ga and Zn count as bonded to O within 2.65, 2.35 and 2.5 Å, and to H within 2.45, 2.2 and 2.25. A bond to O is broken or made if it passes that by 0.15 Å on both sides. Coordinates are in Å from the O, the vacant site, the H or the middle of two H.", "film's_making": "The film is modelled by 6 cubic, periodic and stoichiometric cells of 150 atoms, with no surface and no hydrogen of their own. A learned potential cooled each from a melt, at 30 K/ps from 1,900 to 700 K, at no pressure. Most compositions were cooled more slowly, but those like this one then tend to crystallise. 2 more of this film's cells were dropped for beginning to crystallise. r²SCAN relaxed the cells to zero pressure, though a cube keeps a shear stress of about 1 GPa, and aged them: it put a vacancy (neutral, and +2) or a proton at each O, or a hydride beside each metal atom, relaxed, undid that and relaxed again, and kept any form that was over 0.04 eV lower with no O–O or metal–metal bond. A wider search can still find lower ones. A sputtered or ALD film isn't made so, and its structure may differ.", "known_errors": "At 34 sites r²SCAN's search was repeated with twice the effort and another seed. Of their 60 forms, 49 kept their energy within 0.05 eV. Seven came out lower, by up to 0.4 eV (about 30% of r²SCAN's gap), and four higher, by up to 0.75. Forms in five compositions were relaxed again in cells eight times as large, in r²SCAN at the lower cutoff and with no new search. Some bare vacancies then gave their electrons to the band, and fell by 0.4 to 1.5 eV (30% of r²SCAN's gap or more), so the small cell can hold forms that a film wouldn't. They were all three neutral ones whose filled level lay within 0.3 eV of the conduction edge, three of 13 from there to 0.7, and seven of nine at +1 within 0.6, but none of 13 deeper forms. With electrons kept at the defect, 39 levels moved by 0.05 eV (root mean square; 4% of that gap), and 81 formation energies by 0.06, but 20 others, in which more than five atoms move over 0.5 Å, by 0.18 (15%). At the same structures, 16 r²SCAN levels differed in VASP by 0.04 eV, and 40 formation energies by 0.07 (root mean squares; 3 and 5% of the gap). From each method's conduction edge, 29 levels lay on average 0.57 eV higher in r²SCAN than in the RPA with G₀W₀'s edge, and 0.40 higher in HSE06 (19 and 14% of G₀W₀'s gap). DD-PBE0's and HISS's differed from the RPA's by 2 and 5% of it (root mean squares), though their gaps are 17% wider. Those tests were made before the hydroxyl was searched at −1. With about twice the starts its energy stayed within 0.05 eV at 17 of 24 sites, fell at six, by up to 0.3 eV (about 25% of r²SCAN's gap), and rose at one, by 0.4. A site then also starts from the whole cell's other minima, which lowered about one in eight, by a median of 0.3 eV and up to 1.2. Others may be missed by as much. In cells eight times as large, 20 forms with two electrons trapped beside one H were relaxed again too. Five of the nine whose filled level lay over r²SCAN's conduction edge or within 0.3 eV of it gave them to the band, but none of 11 deeper ones. With their electrons kept, their levels moved by 0.05 eV (root mean square; 3% of r²SCAN's gap). With the hydroxyl, 13 r²SCAN levels differed in VASP by 0.02 eV (2% of the gap), and 11 lay on average 0.57 eV over the RPA's, HSE06's 0.36 over, DD-PBE0's 0.04 under and HISS's 0.06 over (19, 12, 1 and 2% of G₀W₀'s gap). The correction for images puts its whole charge at the H, which by a model of two point charges lowers its level by about 0.02 eV.", "lab_check": "We found no measured thermodynamic level or formation energy of this defect in an amorphous film, so those and their trends with composition are unchecked. r²SCAN and HSE06 make H a shallow donor in crystalline ZnO, In₂O₃ and β-Ga₂O₃, as H or muonium is observed to be, while DD-PBE0 and HISS put its (+1/−1) level 0.3 eV under β-Ga₂O₃'s conduction edge. In dense amorphous InGaZnO₄ each method makes the lowest H⁺ stabler than the lowest H⁻ up to the conduction edge, in all eight cells, and in HSE06 no neutral atom was stable at any of 58 sites, as measured carriers and muons imply. A hydroxyl beside two trapped electrons, which was searched after that check, is stabler than the cell's lowest H⁺ at the edge in one of them in DD-PBE0 and HISS, and in none in r²SCAN or HSE06. With no bar set, H⁻'s filled level there (at the 50 or so sites where it stood out from the valence band) was on average 27% shallower in HSE06 than a measured state that grows with H but may be OH's, and 3 to 6% deeper in HISS and DD-PBE0. Five of hydrogen's harmonic wavenumbers in crystalline ZnO and In₂O₃ were 5.3% from measured ones in r²SCAN (root mean square, with the stretches' anharmonicity taken out), which just misses our bar of 5%. HSE06's gap of amorphous InGaZnO₄ is 21% under measured ones, and DD-PBE0's and HISS's are 8 to 9% over.", "cell": {"atoms": "In12 Zn60 O78", "side_Å": 12.24, "film's_density_g/cm³": 5.92}, "site": "cell 2, site 143, an O that was chosen at random, apart from its cell's others", "cell's_gap_eV": {"r²SCAN": 0.86, "HSE06": 1.95, "DD-PBE0": 2.67, "HISS": 2.81, "HSE06, relaxed": 1.99}, "calculated_static_permittivity_in_the_correction": 12.1, "charges": [{"charge": "+1", "starting_structures": "55, of which 12 went to another place or bonding", "hydrogen_is": "a hydroxyl", "hydrogen": [{"nearest_O_Å": 0.968, "next_O_Å": 2.65, "between_those_O_Å": 3.45, "nearest_O's_metals": "Zn at 1.98 Å (4 O), Zn at 2.00 Å (4 O), Zn at 2.13 Å (4 O)", "Bader_charge_e": 0.57}], "from_the_chosen_site_Å": 2.89, "film's_change": {"furthest_move": "Zn by 1.15 Å", "move_over_0.5_Å": "1 Zn", "bonds_broken": "1 Zn–O", "bonds_made": "1 Zn–O"}, "atoms_within_3.5_Å_xyz": "H 0.00 0.00 0.00; O 0.12 -0.36 -0.89; Zn 2.07 -0.71 -1.19; Zn -0.78 -2.12 -1.08; Zn -0.73 1.04 -2.24; O 1.08 1.80 1.62; Zn 0.81 0.16 2.57; Zn -2.82 -0.08 0.16; O -2.21 -1.98 0.28; Zn -0.74 2.61 1.25; O -2.29 1.44 1.34; O -1.00 -0.59 2.83; O -2.59 0.75 -1.64; O 2.74 1.11 -1.20; Zn 2.67 2.02 0.54; Zn -1.54 -2.30 2.05; O 2.63 -2.23 0.05; O 2.68 -0.49 2.13", "H's_wavenumbers_cm⁻¹": [3705, 762, 697], "formation_energy_eV": {"r²SCAN": -0.82, "HSE06": -0.66, "DD-PBE0": -0.35, "HISS": -0.44, "HSE06, relaxed": -0.64}, "of_which_the_images'_correction_in_r²SCAN_eV": 0.12, "a_lower_form_one_hop_away": {"hop": "the proton moves to another O", "barrier_in_r²SCAN_eV": 0.65, "formation_energy_eV": {"r²SCAN": -1.11, "HSE06": -0.98, "DD-PBE0": -0.68, "HISS": -0.81, "HSE06, relaxed": -0.96}}, "to_add_for_a_free_energy_eV": {"for its H, against 0.05 bar of H₂": {"100 °C": 0.44}}}, {"charge": "0", "searched_without": "any start from the hydroxyl beside trapped electrons, which with one electron may be a form too, and the lowest", "starting_structures": "2, of which 1 gave electrons to the conduction band", "hydrogen_is": "H on metal", "hydrogen": [{"nearest_O_Å": 2.18, "its_metals": "Zn at 1.67 Å (4 O), Zn at 1.73 Å (4 O)", "Bader_charge_e": -0.19}], "from_the_chosen_site_Å": 2.44, "film's_change": {"furthest_move": "Zn by 0.82 Å", "move_over_0.5_Å": "3 Zn", "bonds_broken": "3 Zn–O", "bonds_made": "3 Zn–O"}, "formation_energy_eV": {"r²SCAN": 2.02, "HSE06": 2.36, "DD-PBE0": 2.37, "HISS": 2.44, "HSE06, relaxed": 2.32}}, {"charge": "−1", "searched_as": "H⁻ on metal", "starting_structures": "45, of which 9 went to another place or bonding and 7 gave electrons to the conduction band", "hydrogen_is": "H on metal", "hydrogen": [{"nearest_O_Å": 2.379, "its_metals": "Zn at 1.64 Å (4 O), Zn at 1.66 Å (3 O)", "Bader_charge_e": -0.4}], "from_the_chosen_site_Å": 2.54, "film's_change": {"furthest_move": "Zn by 0.87 Å", "move_over_0.5_Å": "2 Zn and 1 O", "bonds_broken": "3 Zn–O", "bonds_made": "1 In–O and 2 Zn–O"}, "atoms_within_3.5_Å_xyz": "H 0.00 0.00 0.00; Zn 0.71 -0.25 1.46; Zn -0.77 1.46 0.14; O -0.79 1.16 -1.92; O -0.80 -1.77 1.45; O 2.13 1.11 0.85; Zn -1.53 -0.61 -2.12; Zn 1.06 0.71 -2.37; O 2.09 -0.78 -1.52; O -2.06 0.84 1.57; Zn -2.50 -0.96 0.95; O -0.67 -2.36 -1.84; O 0.17 3.16 0.40; Zn -0.89 -3.07 0.00; O -3.07 -0.58 -0.84; Zn 1.92 2.83 -0.36; O 0.52 0.91 3.28; O 1.74 -1.64 2.51", "H's_wavenumbers_cm⁻¹": [1584, 1232, 717], "highest_filled_Kohn–Sham_level_with_over_8%_on_H,_where_near_or_over_the_valence_edge_eV": {"r²SCAN": -0.43, "HSE06": -1.4, "DD-PBE0": -2.11, "HISS": -2.16, "HSE06, relaxed": -1.44}, "formation_energy_eV": {"r²SCAN": 1.59, "HSE06": 1.38, "DD-PBE0": 1.05, "HISS": 0.9, "HSE06, relaxed": 1.35}, "of_which_the_images'_correction_in_r²SCAN_eV": 0.12, "a_lower_form_one_hop_away": {"hop": "H moves among the metals", "barrier_in_r²SCAN_eV": 0.53, "formation_energy_eV": {"r²SCAN": 1.49, "HSE06": 1.33, "DD-PBE0": 1.0, "HISS": 0.96, "HSE06, relaxed": 1.31}}, "to_add_for_a_free_energy_eV": {"for its H, against 0.05 bar of H₂": {"100 °C": 0.34}}}, {"charge": "−1", "searched_as": "a hydroxyl beside two trapped electrons", "starting_structures": "96, of which 73 gave electrons to the conduction band and 2 trapped their charge elsewhere in the film", "hydrogen_is": "a hydroxyl", "hydrogen": [{"nearest_O_Å": 1.017, "next_O_Å": 1.58, "between_those_O_Å": 2.59, "nearest_O's_metals": "Zn at 2.04 Å (5 O), In at 2.14 Å (5 O), Zn at 2.14 Å (4 O)", "Bader_charge_e": 0.61}], "trapped_electrons": {"of_the_highest_filled_level": "In with 4 O has 11% (and gains 0.45 e), Zn with 3 O has 10% (and gains 0.28 e)", "closest_of_those_metals": "In–Zn at 2.79 Å, against 3.40 in the perfect film"}, "from_the_chosen_site_Å": 2.54, "film's_change": {"furthest_move": "O by 1.15 Å", "move_over_0.5_Å": "1 O and 2 Zn", "bonds_broken": "1 In–O and 2 Zn–O", "bonds_made": "1 Zn–O"}, "atoms_within_3.5_Å_xyz": "H 0.00 0.00 0.00; O -0.93 0.31 0.27; O 1.43 -0.53 -0.40; Zn -0.39 2.27 0.38; Zn 0.62 -2.25 -0.19; In -2.03 -0.50 -1.38; Zn -1.02 -0.03 2.38; Zn 2.43 0.55 0.72; O -0.34 -1.71 -1.92; Zn 1.36 -0.74 -2.39; O 1.65 2.32 0.78; O 0.16 2.51 -1.63; O -0.80 -2.73 0.96; O -0.61 1.91 2.46; Zn 2.05 2.23 -1.54", "H's_wavenumbers_cm⁻¹": [2686, 1286, 1107], "trapped_electrons'_Kohn–Sham_level_eV": {"r²SCAN": 0.54, "HSE06": 0.23, "DD-PBE0": -0.37, "HISS": 0.05, "HSE06, relaxed": -0.14}, "formation_energy_eV": {"r²SCAN": 1.72, "HSE06": 1.6, "DD-PBE0": 1.34, "HISS": 1.58, "HSE06, relaxed": 1.53}, "of_which_the_images'_correction_in_r²SCAN_eV": 0.09, "to_add_for_a_free_energy_eV": {"for its H, against 0.05 bar of H₂": {"100 °C": 0.43}}, "relaxed_at_+1,_in_r²SCAN_at_the_lower_cutoff": {"over_the_form_given_at_+1_eV": 0.69, "film's_furthest_atom_from_its_first_place_Å": 0.86}}], "level_(+1/−1)_from_the_conduction_edge_eV": {"r²SCAN": 1.21, "HSE06": 1.02, "DD-PBE0": 0.7, "HISS": 0.67, "HSE06, relaxed": 1.0}, "that_level_with_each_form_at_−1_eV": {"searched as H⁻ on metal": {"r²SCAN": 1.21, "HSE06": 1.02, "DD-PBE0": 0.7, "HISS": 0.67, "HSE06, relaxed": 1.0}, "searched as a hydroxyl beside two trapped electrons": {"r²SCAN": 1.27, "HSE06": 1.13, "DD-PBE0": 0.84, "HISS": 1.01, "HSE06, relaxed": 1.08}}, "that_level_with_the_lower_forms_one_hop_away_eV": {"r²SCAN": 1.3, "HSE06": 1.15, "DD-PBE0": 0.84, "HISS": 0.88, "HSE06, relaxed": 1.13}, "stable_charge_at_the_conduction_edge,_before_any_hop": {"r²SCAN": "+1", "HSE06": "+1", "DD-PBE0": "+1", "HISS": "+1", "HSE06, relaxed": "+1"}, "those_methods_agree_on_it": true, "notes": ["At charge +1, the film doesn't go back once the defect is undone, but in r²SCAN stays 0.11 eV over where it began.", "In the second form at −1, in r²SCAN, HSE06, HISS and relaxed HSE06, the highest filled level lies over the conduction edge or within 0.3 eV of it, so in a larger cell the band may take its electrons.", "In the second form at −1, the film doesn't go back once the defect is undone, but in r²SCAN stays 0.11 eV over where it began."], "note_on_the_runs": "A run of rough relaxations has up to four, with the time of all and the steps of the longest.", "run_times": ["rough r²SCAN relaxations of a search, in our DFT code, 58 runs (150 to 151 atoms): 68 to 1,599 s each on 4 vCPUs (AMD EPYC, Intel Xeon).", "relaxations with a learned potential, and not DFT, 2 runs (151 atoms): 4 to 5 s each on one shared H100.", "r²SCAN relaxation and single point, in our DFT code, 8 runs (150 to 151 atoms): 130 to 434 s each on 8 vCPUs (AMD EPYC, Intel Xeon).", "single points in HSE06, DD-PBE0, HISS, with the search for lower states, in our DFT code, 4 runs (150 to 151 atoms): 39 to 145 s each on one H100.", "HSE06 relaxation and single point, in our DFT code, 4 runs (150 to 151 atoms): 21 to 64 s each on one H100.", "r²SCAN force constants by finite differences, in our DFT code, 3 runs (151 atoms): 192 to 603 s each on 8 vCPUs (Intel Xeon).", "the molecule H₂ in each method, in our DFT code (2 atoms): 64 s on one H200.", "single points in HSE06, DD-PBE0, HISS, with the search for lower states, in our DFT code (151 atoms): 633 s on 16 vCPUs (AMD EPYC).", "HSE06 relaxation and single point, in our DFT code (151 atoms): 343 s on 16 vCPUs (AMD EPYC).", "single points in r²SCAN, HSE06, DD-PBE0, HISS, with the search for lower states, in our DFT code (150 atoms): 101 s on one H100.", "single points in HSE06, with the search for lower states, in our DFT code (150 atoms): 36 s on one H100."]}